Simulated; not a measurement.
{"formula": "LaNiAsN", "space_group": "P4/nmm", "property": "optical response and colour of a metal", "method": {"name": "r²SCAN", "program": "dft", "known_error": "In our tests on 21 metals, its reflectance near 633 nm missed the measured one by 4 percentage points in the median, but by 19 to 28 in copper, TiN and AuAl₂, and in an earlier test by 38 in VN."}, "notes": ["The spectrum is that of independent particles, without local fields or spin–orbit coupling. The free electrons' damping isn't calculated, but taken as 0.1 eV. The transitions between bands are smeared by 0.1 eV, and their lifetimes, which would smooth peaks and dips, are left out.", "A reflectance is a flat surface's at normal incidence, and the colour is that of its mirror reflection in daylight. They and ε are means over polarisations. The film is free-standing and has that mean ε, and the sunlight is AM1.5G. The sphere is far smaller than the wavelength, and a value for a range is a mean over photon energy. The dip is the lowest clear local minimum from 390 to 750 nm, and its place is only rough.", "r²SCAN misplaces the f levels of La, so the transitions from or to them are unreliable.", "The lowest plasmon is taken as the first energy at which ε₁ rises through zero with an ε₂ under 2, or under 5 if that zero is sharp. The strongest peak of energy loss can lie far higher. Over 8 eV ε₁ often grazes zero, so the plasmon can be many eV wide, and another zero could have counted. Its energy hasn't been tested against measurement."], "structure": {"origin_choice": 2, "cell": {"a": 3.898, "c": 8.399}, "sites": [["La", "2c", 0.25, 0.25, 0.3392], ["Ni", "2a", 0.75, 0.25, 0], ["As", "2c", 0.25, 0.25, 0.8532], ["N", "2c", 0.25, 0.25, 0.6263]], "relaxed_in": "r²SCAN", "starting_structure": "a calculated one from the Alexandria database"}, "values": {"unscreened_plasma_energy_of_free_electrons_eV": 3.35, "least_unscreened_plasma_energy_over_polarisations_eV": 2.15, "polarisation_of_plasmon_and_onset": "across c", "lowest_plasmon_eV": 13.97, "interband_onset_eV": null, "reflectance_percent": {"450 nm": 36, "550 nm": 31, "633 nm": 29, "650 nm": 28}, "permittivity_at_633_nm": {"ε1": 8.2, "ε2": 6.1}, "dip_in_reflectance": {"wavelength_nm": 700, "reflectance_percent": 25}, "interband_ε2": {"0.5 eV": 11, "0.75 eV": 15, "1 eV": 7.7, "1.25 eV": 6.1, "1.5 eV": 6.6, "2 eV": 6.2, "3 eV": 11, "5 eV": 7.5}, "colour_CIELAB": {"L*": 62, "a*": 2, "b*": -6, "C*": 6}, "sunlight_absorbed_by_an_opaque_piece_percent": 62, "daylight_through_a_10_nm_film_percent": 48, "width_of_hyperbolic_range_eV": 0.0, "absorption_of_a_small_sphere_in_water_um2_per_um3": {"400 to 700 nm": 11, "700 to 1350 nm": 11}, "mean_interband_ε2_from_800_to_2500_nm": 9.3}, "ground_state": {"method": "r²SCAN", "program": "dft", "energy_above_hull_meV_per_atom": 0, "magnetic_order": "none"}, "notes_on_the_results": {"notes": ["The free electrons' plasma energy is 3.35 eV (3.8 across c and 2.2 along c). The plasmon is given for light polarised across c, where the crystal conducts best. That polarisation's ε₁ first rises through zero at 1.24 eV, but with an ε₂ of 7.3 that is too damped to count as a plasmon. The lowest zero that is sharp, or has little loss, is the plasmon at 13.97 eV.", "Up to 8 eV, the mean ε₂ of the transitions between bands has local peaks of 15 at 0.8 eV, 11 at 3.3 eV and 9.0 at 7.2 eV. For light polarised across c, the ε₂ of the transitions between bands is already over 1 at 0.3 eV, the lowest energy that is looked at, so no onset is given. A clear window, in which it stays under 1 just above the plasmon, is looked for only where the plasmon lies under 5 eV.", "At 633 nm, by axis, ε is 5.7 + 5.2i across c and 13 + 7.7i along c. Depending on the polarisation, it reflects 26% across c and 37% along c, a contrast of 11 points.", "Between 0.5 and 5 eV, a small sphere of it in water absorbs with its most prominent peak at 1.60 eV, where its cross-section for each volume is 17 μm² per μm³ and ε is −0.34 + 5.4i for the polarisation that absorbs most. By 5 eV that cross-section has risen further, to 39. The sphere's plasmon needs ε₁ near −3.5 and a small ε₂.", "From 0.66 eV to 1.23 eV, ε₁ is negative for one polarisation and positive for another, and that is the widest of several such stretches. But to count as hyperbolic it has to be larger in size than ε₂ in both, and no such range is 0.05 eV wide. Within that stretch it comes nearest at 1.00 eV, where ε is −10 + 11i across c and 8.5 + 5.3i along c."]}, "run_times": {"this_property": ["r²SCAN single point with independent-particle optics (8 atoms, 486 k-points, 123 bands, k·p interpolation between the k-points): 81 s on 4 vCPUs (AMD EPYC)."]}}